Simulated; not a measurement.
{"series": "Re through openings in monolayer 1H-TaS₂", "what_changes": "the opening", "about": "These values are gathered from the members' own records, and the series may have further members that aren't given here. A pair of members is compared in the methods that have both. The methods disagree on it if two put it in opposite orders, each by more than any stated margin, and it's otherwise too close to tell if one is within that margin. Signs are counted likewise. A percentage is null where the mean size is within the margin. Agreement between methods doesn't show that they're right.", "quantities": [{"quantity": "the barrier for one neutral atom to pass through, from where it lands on the upper face (0 where it falls into the opening; a low one can hide a deep trap, as it leaves out the energy to get away), in eV", "methods_and_checks": ["Plane-wave PAW DFT in our DFT code, on a neutral, free-standing sheet. r²SCAN+rVV10 (in TaS₂ and NbS₂, rev-vdW-DF2) relaxed the minima and paths, which the learned potential PET-MAD-S 1.6 proposed, and the other functionals are single points at its structures. The barriers are unchecked, as we found no measured one for a metal's passage through a known opening. Against related measurements, mostly on supported sheets or bulk crystals, r²SCAN+rVV10 missed two of our marks. Taking a top under the free atom's energy plus 0.3 eV as passable, it gave 4 of 5 reported outcomes (3 of them inferred with DFT's help), but not the only one that was blocked, Au at bilayer silica. For K on graphene it gave a binding 46% (0.46 eV) stronger, and a height just over 7% lower, than those on graphite, against marks of 25% and 7%. It met our marks on 6 bond lengths in graphene's holes (1.2% off on average; 4 are EXAFS fits of N-doped carbon powders) and on adatoms' sites and magnetism (5 of 6 right, but not Co's site). The search can miss a lower path or minimum. A second one, with other random starts and twice the effort, moved 5 of 58 random cases' barriers by over 0.1 eV: one down by 0.4 eV (53%), and four up by 8 to 14%. Another learned potential led DFT to a barrier over 0.1 eV lower in 2 of 27 (by 4 to 5%), and to such a deeper minimum in 1 of 28 (by 7% of its binding). Cells about twice as large moved 10 barriers by 0.05 eV on average (1.5% of their mean, but 45% of the smallest), and their binding energies by up to 7%, though the cases that depend most on the k-mesh weren't among them. In 4 cases VASP, on the same structures, differed by up to 0.02 eV in the barrier (at most 8%) and up to 0.13 eV in the binding energy (29% of that one)."], "members": [{"member": "O in place of one S of the upper face", "rev-vdW-DF2": 3.05, "r²SCAN+rVV10": 3.29, "RPBE": 3.05}, {"member": "no defect", "rev-vdW-DF2": 2.78, "r²SCAN+rVV10": 2.98, "RPBE": 2.82}, {"member": "one S vacancy in the upper face", "rev-vdW-DF2": 2.17, "r²SCAN+rVV10": 2.24, "RPBE": 2.18}, {"member": "one Ta vacancy", "note": "A trap lies on the path, out of which the atom has to climb about 6.0 eV in rev-vdW-DF2, more than the barrier from above. A negative barrier means that those single points put the top's structure under the landing's, so that they show no barrier at that structure. The top is a crossing of two electronic states, and not a smooth saddle. Other functionals would put that crossing elsewhere, so their single points there are probably too low.", "rev-vdW-DF2": 0.02, "r²SCAN+rVV10": -0.1, "RPBE": -0.09}, {"member": "two S vacancies, one in each face and as close as they can be", "rev-vdW-DF2": 2.36, "r²SCAN+rVV10": 2.46, "RPBE": 2.59}], "agreement": {"margin": 0.1, "all methods": {"on_each_member's_sign": {"agree": 4, "disagree": 0, "too_close_to_tell": 1}, "on_each_pair's_order": {"agree": 10, "disagree": 0}}, "r²SCAN+rVV10 against rev-vdW-DF2": {"on_each_member's_sign": {"agree": 4, "disagree": 0, "too_close_to_tell": 1}, "on_each_pair's_order": {"agree": 10, "disagree": 0}, "mean_difference": 0.098, "mean_absolute_difference_as_percent_of_the_mean_size": 7.0, "mean_absolute_difference_in_changes_between_members_as_percent_of_their_mean_size": 12.7}, "RPBE against rev-vdW-DF2": {"on_each_member's_sign": {"agree": 4, "disagree": 0, "too_close_to_tell": 1}, "on_each_pair's_order": {"agree": 10, "disagree": 0}, "mean_difference": 0.034, "mean_absolute_difference_as_percent_of_the_mean_size": 3.8, "mean_absolute_difference_in_changes_between_members_as_percent_of_their_mean_size": 10.8}}}, {"quantity": "the atom's binding energy in the deepest minimum that was found at the opening with the sheet's atoms in their places, from the free atom (positive where it binds), in eV", "methods_and_checks": ["Plane-wave PAW DFT in our DFT code, on a neutral, free-standing sheet. r²SCAN+rVV10 (in TaS₂ and NbS₂, rev-vdW-DF2) relaxed the minima and paths, which the learned potential PET-MAD-S 1.6 proposed, and the other functionals are single points at its structures. The barriers are unchecked, as we found no measured one for a metal's passage through a known opening. Against related measurements, mostly on supported sheets or bulk crystals, r²SCAN+rVV10 missed two of our marks. Taking a top under the free atom's energy plus 0.3 eV as passable, it gave 4 of 5 reported outcomes (3 of them inferred with DFT's help), but not the only one that was blocked, Au at bilayer silica. For K on graphene it gave a binding 46% (0.46 eV) stronger, and a height just over 7% lower, than those on graphite, against marks of 25% and 7%. It met our marks on 6 bond lengths in graphene's holes (1.2% off on average; 4 are EXAFS fits of N-doped carbon powders) and on adatoms' sites and magnetism (5 of 6 right, but not Co's site). The search can miss a lower path or minimum. A second one, with other random starts and twice the effort, moved 5 of 58 random cases' barriers by over 0.1 eV: one down by 0.4 eV (53%), and four up by 8 to 14%. Another learned potential led DFT to a barrier over 0.1 eV lower in 2 of 27 (by 4 to 5%), and to such a deeper minimum in 1 of 28 (by 7% of its binding). Cells about twice as large moved 10 barriers by 0.05 eV on average (1.5% of their mean, but 45% of the smallest), and their binding energies by up to 7%, though the cases that depend most on the k-mesh weren't among them. In 4 cases VASP, on the same structures, differed by up to 0.02 eV in the barrier (at most 8%) and up to 0.13 eV in the binding energy (29% of that one)."], "members": [{"member": "O in place of one S of the upper face", "rev-vdW-DF2": 6.81, "r²SCAN+rVV10": 6.35, "RPBE": 5.68}, {"member": "no defect", "rev-vdW-DF2": 6.23, "r²SCAN+rVV10": 5.55, "RPBE": 5.11}, {"member": "one S vacancy in the upper face", "rev-vdW-DF2": 5.64, "r²SCAN+rVV10": 5.32, "RPBE": 4.53}, {"member": "one Ta vacancy", "note": "The top is a crossing of two electronic states, and not a smooth saddle. Other functionals would put that crossing elsewhere, so their single points there are probably too low.", "rev-vdW-DF2": 12.7, "r²SCAN+rVV10": 12.84, "RPBE": 11.68}, {"member": "two S vacancies, one in each face and as close as they can be", "rev-vdW-DF2": 6.95, "r²SCAN+rVV10": 6.77, "RPBE": 5.7}], "agreement": {"margin": 0.1, "all methods": {"on_each_member's_sign": {"agree": 5, "disagree": 0}, "on_each_pair's_order": {"agree": 9, "disagree": 0, "too_close_to_tell": 1}}, "r²SCAN+rVV10 against rev-vdW-DF2": {"on_each_member's_sign": {"agree": 5, "disagree": 0}, "on_each_pair's_order": {"agree": 10, "disagree": 0}, "mean_difference": -0.3, "mean_absolute_difference_as_percent_of_the_mean_size": 4.6, "mean_absolute_difference_in_changes_between_members_as_percent_of_their_mean_size": 12.9}, "RPBE against rev-vdW-DF2": {"on_each_member's_sign": {"agree": 5, "disagree": 0}, "on_each_pair's_order": {"agree": 9, "disagree": 0, "too_close_to_tell": 1}, "mean_difference": -1.13, "mean_absolute_difference_as_percent_of_the_mean_size": 14.7, "mean_absolute_difference_in_changes_between_members_as_percent_of_their_mean_size": 3.2}}}]}